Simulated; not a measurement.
{"formula": "KLiTiSe3", "space_group": "C2/c", "property": "phonon spectrum", "method": {"name": "harmonic phonons by finite displacements in r²SCAN+rVV10", "program": "The DFT code for the forces and phonopy 4.13 for the interpolation, with our own scripts for the force constants and sums", "known_error": "In our tests of r²SCAN on insulators without moments, the highest optical frequency at Γ, without any longitudinal shift, was typically 1.3% from the measured one (91 crystals) and the entropy at 298 K 1.2% (62), with nine in ten within about 6 and 4%, but one soft polar mode was 30% too low."}, "notes": ["The force constants are from frozen waves at 6 distinct wavevectors, on a superlattice that is at least 13 Å across.", "The LO–TO splitting is from Born charges and ε∞ found by perturbation theory with r²SCAN.", "The optical frequencies at Γ are without the shift of the longitudinal modes.", "The sums over the modes are given whether or not the crystal survives to each temperature, and leave out anharmonicity and thermal expansion.", "An instability between the calculated wavevectors could be missed, as could a weak one to a uniform strain.", "The Debye temperature is that of a Debye spectrum with the same mean frequency, and can lie far from the usual one, which rests on the sound waves.", "The dispersion's lines are in the reciprocal axes of the conventional cell, and run from Γ up to the wave that doubles the primitive cell. A point with * is interpolated, which is least sure for the lowest branches, and can make a real mode imaginary. At ζ = 0 the longitudinal modes have their shift for that direction.", "Wavevectors q are in the reciprocal axes of the conventional cell. After ≡ comes the shortest equivalent one."], "caution": "The crystal's structure or ground state is in some doubt; see the notes after the results.", "values": {"has_imaginary_modes": false, "highest_frequency_cm-1": 398, "optical_frequencies_at_gamma_cm-1": [40, 44, 57, 68, 78, 81, 92, 95, 101, 101, 101, 107, 108, 116, 125, 125, 132, 144, 157, 159, 174, 179, 206, 210, 211, 278, 283, 318, 320, 328, 335, 354, 363], "highest_longitudinal_frequency_at_gamma_cm-1": 398, "frequencies_at_zone_boundary_cm-1": {"q = (1, 0, 0) ≡ (0, 1, 0)": [32, 33, 40, 42, 47, 65, 68, 69, 71, 93, 95, 97, 105, 109, 109, 112, 116, 118, 125, 131, 147, 148, 160, 177, 179, 202, 205, 216, 278, 283, 317, 322, 328, 341, 373, 390], "q = (1/2, 1/2, 0)": [34, 44, 48, 54, 57, 60, 74, 75, 84, 95, 96, 98, 99, 104, 114, 114, 118, 125, 128, 133, 136, 156, 168, 179, 183, 200, 203, 216, 290, 293, 303, 319, 337, 344, 363, 365], "q = (0, 0, 1/2)": [37, 37, 48, 48, 70, 70, 77, 77, 90, 90, 96, 96, 104, 104, 111, 111, 122, 122, 123, 123, 148, 148, 169, 169, 207, 207, 226, 226, 293, 293, 321, 321, 334, 334, 358, 358], "q = (1, 0, 1/2) ≡ (0, 1, 1/2)": [43, 43, 58, 58, 68, 68, 79, 79, 90, 90, 97, 97, 104, 104, 109, 109, 114, 114, 122, 122, 149, 149, 172, 172, 203, 203, 218, 218, 288, 288, 308, 308, 345, 345, 368, 368], "q = (1/2, 1/2, 1/2)": [48, 50, 53, 65, 66, 71, 80, 83, 86, 90, 93, 96, 98, 98, 106, 109, 112, 118, 122, 130, 158, 160, 167, 169, 201, 205, 227, 235, 279, 284, 301, 307, 329, 340, 363, 370]}, "dispersion_cm-1": {"(ζ, 0, 0)": {"ζ = 0": [0, 0, 0, 40, 44, 57, 70, 78, 81, 92, 96, 101, 101, 106, 107, 108, 116, 125, 129, 132, 144, 157, 174, 179, 191, 206, 210, 211, 283, 317, 318, 326, 329, 335, 354, 363], "ζ = 1/2*": [36, 38, 52, 53, 57, 60, 72, 75, 87, 94, 98, 98, 99, 103, 113, 115, 117, 125, 129, 133, 136, 156, 168, 179, 184, 201, 203, 216, 289, 295, 305, 325, 336, 338, 362, 364], "ζ = 1": [32, 33, 40, 42, 47, 65, 68, 69, 71, 93, 95, 97, 105, 109, 109, 112, 116, 118, 125, 131, 147, 148, 160, 177, 179, 202, 205, 216, 278, 283, 317, 322, 328, 341, 373, 390]}, "(0, ζ, 0)": {"ζ = 0": [0, 0, 0, 40, 44, 57, 68, 78, 81, 92, 95, 101, 101, 107, 108, 112, 116, 125, 127, 132, 144, 157, 159, 174, 179, 206, 211, 211, 278, 283, 318, 320, 329, 341, 363, 398], "ζ = 1/2*": [19, 23, 40, 43, 46, 53, 66, 72, 76, 92, 96, 97, 105, 107, 108, 112, 116, 125, 125, 132, 145, 152, 160, 176, 179, 205, 205, 214, 277, 284, 316, 322, 327, 343, 370, 393], "ζ = 1": [32, 33, 40, 42, 47, 65, 68, 69, 71, 93, 95, 97, 105, 109, 109, 112, 116, 118, 125, 131, 147, 148, 160, 177, 179, 202, 205, 216, 278, 283, 317, 322, 328, 341, 373, 390]}, "(0, 0, ζ)": {"ζ = 0": [0, 0, 0, 40, 47, 57, 70, 78, 81, 92, 95, 101, 101, 101, 107, 108, 116, 125, 131, 132, 144, 157, 161, 179, 206, 210, 211, 238, 283, 312, 318, 329, 330, 335, 354, 363], "ζ = 1/4*": [21, 21, 42, 50, 60, 66, 70, 77, 81, 88, 96, 96, 101, 104, 106, 115, 117, 124, 127, 129, 148, 156, 161, 177, 206, 209, 211, 236, 285, 306, 319, 325, 331, 335, 355, 362], "ζ = 1/2": [37, 37, 48, 48, 70, 70, 77, 77, 90, 90, 96, 96, 104, 104, 111, 111, 122, 122, 123, 123, 148, 148, 169, 169, 207, 207, 226, 226, 293, 293, 321, 321, 334, 334, 358, 358]}}, "density_of_states": {"bin_width_cm-1": 20, "percent_of_modes": [0, 3, 10, 10, 13, 13, 8, 4, 6, 1, 8, 1, 0, 1, 5, 5, 4, 3, 5, 0]}, "mean_frequency_cm-1": 162, "mean_frequency_by_element_cm-1": {"K": 99, "Li": 257, "Ti": 237, "Se": 126}, "debye_temperature_of_the_mean_frequency_K": 310, "widest_gap_cm-1": 6, "branch_groups": [{"branches": 34, "range_cm-1": [0, 348], "kinetic_energy_percent": {"Se": 52, "K": 18, "Li": 17, "Ti": 14}}, {"branches": 2, "range_cm-1": [354, 398], "kinetic_energy_percent": {"Ti": 67, "Se": 24}}], "zero_point_energy_meV_per_atom": 30.1, "vibrational_free_energy_meV_per_atom": {"50 K": 29, "100 K": 24, "200 K": 1, "298 K": -32, "600 K": -177, "1000 K": -428}, "vibrational_entropy_J_per_K_mol_atoms": {"50 K": 5.6, "100 K": 14.5, "200 K": 27.9, "298 K": 37.0, "600 K": 53.8, "1000 K": 66.4}, "isochoric_heat_capacity_J_per_K_mol_atoms": {"50 K": 9.3, "100 K": 16.4, "200 K": 21.7, "298 K": 23.3, "600 K": 24.5, "1000 K": 24.8}, "isochoric_specific_heat_at_298_K_J_per_g_K": 0.423, "mean_on_site_force_constant_N_per_m": {"K": 24, "Li": 30, "Ti": 193, "Se": 102}, "rms_displacement_along_one_axis_at_298_K_Å": {"K": 0.162, "Li": 0.183, "Ti": 0.113, "Se": 0.132}, "rms_displacement_along_one_axis_at_0_K_Å": {"K": 0.069, "Li": 0.106, "Ti": 0.048, "Se": 0.049}, "rms_displacement_by_axis_at_298_K_Å": {"K": {"a": 0.169, "b": 0.167, "c": 0.154}, "Li": {"a": 0.202, "b": 0.146, "c": 0.206}, "Ti": {"a": 0.123, "b": 0.11, "c": 0.106}, "Se": {"a": 0.129, "b": 0.138, "c": 0.122}}}, "structure": {"cell": {"a": 6.908, "b": 13.101, "c": 6.748, "beta": 102.41}, "sites": [["K", "4e", 0, 0.2473, 0.25], ["Li", "4e", 0, 0.9283, 0.25], ["Ti", "4e", 0, 0.5569, 0.25], ["Se", "4e", 0, 0.7351, 0.25], ["Se", "8f", 0.2415, 0.4617, 0.5067]], "relaxed_in": "r²SCAN+rVV10", "starting_structure": "a calculated one, made by putting other elements into a structure from the Materials Project or the Crystallography Open Database and relaxing it with the learned potential PET-OMat"}, "ground_state": {"method": "r²SCAN+rVV10", "program": "dft", "energy_above_hull_meV_per_atom": 17, "magnetic_order": "none"}, "notes_on_the_results": {"notes": ["The zone's boundary is listed only where a wave doubles the cell. The softest mode there has 78% of its kinetic energy on Se and 15% on K. Se moves furthest.", "The remaining notes are on the crystal's structure and ground state.", "At its size, the gap in r²SCAN+rVV10 is typically 20 to 40% too narrow, by our tests, and can be under half the real one."]}, "run_times": {"this_property": ["r²SCAN+rVV10 single point, 88 runs: from 24 s (12 atoms, 192 k-points) to 2.1 min (24 atoms, 96 k-points) on 16 vCPUs (Intel Xeon), summing to 96 min.", "r²SCAN DFPT permittivity and Born charges with their ground state (12 atoms, 90 k-points, further k-points of its own for the field's response): 82 s on 16 vCPUs (Intel Xeon).", "phonopy, phonon spectrum and thermal properties from given force constants (12 atoms): 11 s on 4 vCPUs (Intel Xeon).", "phonopy, phonon density of states from given force constants (12 atoms): 4 s on 4 vCPUs (Intel Xeon).", "phonopy, phonon dispersion from given force constants (12 atoms): 2 s on 4 vCPUs (Intel Xeon).", "Together these used 26 vCPU-hours."]}}